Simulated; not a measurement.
{"formula": "K2AuP", "space_group": "Cmcm", "property": "point defect", "of": {"defect": "interstitial H"}, "method": {"name": "DD-RSH-CAM supercell at one k-point, with the atoms held where r²SCAN+rVV10 left them after a search in PBEsol, and corrected for its size", "program": "VASP 6.6.1, with our DFT code for the band gap and the permittivities, and pydefect 0.10.1 for the correction", "known_error": "Hydrogen's levels were 0.13 eV from measured ones on average in eight semiconductors."}, "notes": ["Charges from +1 to −1 were calculated, in a supercell of 48 atoms whose images lie 9.7 Å apart. There, at one mean-value k-point, away from Γ, VASP relaxed twelve defect structures with PBEsol, and then, with r²SCAN+rVV10, the best at each charge that the defect held. A relaxation stops, often at its first step in the second functional, once it is predicted to gain under 4 meV more in the first or 8 meV in the second, and that gain is counted. One that runs out of steps may have up to 50 meV left. The size correction (after Kumagai and Oba) uses a static permittivity of 7.5 to 15.5 by axis.", "Only its likeliest places were calculated, so a lower one may have been missed. Only the nearest neighbours are listed, so longer bonds may be left out.", "The remaining notes are on the crystal's structure and ground state.", "The gap in r²SCAN+rVV10 is typically 20 to 30% too narrow, by our tests."], "caution": "Some of these results are doubtful; see the notes after them.", "structure": {"cell": {"a": 9.68, "b": 7.396, "c": 6.086}, "sites": [["K", "8g", 0.1716, 0.3541, 0.25], ["Au", "4a", 0, 0, 0], ["P", "4c", 0, 0.7485, 0.25]], "relaxed_in": "r²SCAN+rVV10", "starting_structure": "a measured one from the Crystallography Open Database"}, "values": {"host_band_gap_eV": 1.95, "stable_charges": null, "transition_levels": [{"charges": "+1/-1", "above_valence_band_eV": null, "below_conduction_band_eV": null}]}, "ground_state": {"method": "r²SCAN+rVV10", "program": "our DFT code", "energy_above_hull_meV_per_atom": 0, "magnetic_order": "none"}, "notes_on_the_results": {"notes": ["VASP then ran DD-RSH-CAM on two of the defect's structures and on the perfect cell, with the atoms held. Those are the states that were stable in r²SCAN or might become so, and the hybrid hasn't tested any other charge. The valence-band top is the perfect cell's highest level, moved by r²SCAN's step from its k-point to the true top, and the gap of 1.9 eV is DD-RSH-CAM's by our DFT code. These values leave out spin–orbit coupling, which narrows the ground state's gap by 0.10 eV. DD-RSH-CAM's share of exact exchange falls from 100% at short range to 16% at long range, which is the inverse of the crystal's electronic permittivity, and is half way between at 0.4 Å. Where a band edge is made of d levels whose shell isn't full, DD-RSH-CAM's gap can be far too wide: by 1 to 3 eV in the monoxides from MnO to NiO (Liu et al., 2020, J. Phys.: Condens. Matter 32, 015502). In our tests it is 0.7 eV too wide in TiO₂, whose shell is empty, and in LiCoO₂, whose cobalt has no moment, it is 6.5 eV where HSE06 gives 4.2.", "As the Fermi level rises through the gap, the defect's charge seems to go from +1 to −1. (+1/−1) isn't settled: at a charge of 0, the search for a trapped electron found only one that has at most a quarter of its orbital on any one atom, and whose depth this method can't give. Whatever that state's energy, the charges +1 and −1 cross 1.70 eV above the valence-band top and 0.24 eV below the conduction-band bottom, so the donor level is at least that deep. The charge of −1 may not be stable at all, since the state at a charge of 0 may lie lower.", "Counting from the valence-band top, the study from r²SCAN+rVV10's energies, in HSE06's gap of 1.5 eV, has (+1/−1) unsettled at 1.31 eV.", "At a charge of +1, it has 1 P at 1.44 Å. At a charge of −1, it has 1 Au at 1.90 Å and 3 K at 2.36 to 2.72 Å."]}, "run_times": {"this_property": ["Our DFT code, r²SCAN DFPT permittivity and Born charges with their ground state (8 atoms, 5×5×5 k-mesh, further k-points of its own for the field's response): 25 s on 16 vCPUs (AMD EPYC).", "Our DFT code, RPA@r²SCAN dielectric matrix at one q-point with its ground state (8 atoms, 4 k-points, 909 empty bands, 150 eV screening cutoff): 13 s on 16 vCPUs (AMD EPYC).", "Our DFT code, DD-RSH-CAM single point (8 atoms, 105 k-points): 39 s on 16 vCPUs (AMD EPYC).", "Our DFT code, DD-RSH-CAM's screened stand-in single point with band energies (8 atoms, 105 k-points, bands at 1 k-point): 71 s on 16 vCPUs (AMD EPYC).", "Our DFT code, r²SCAN single point, 2 runs (8 atoms): 8 s (48 k-points) and 9 s (180 k-points) on 4 vCPUs (AMD EPYC).", "Our DFT code, r²SCAN single point with band energies, 2 runs (8 atoms, 48 k-points): 8 s (bands at 8 k-points) and 9 s (bands at 70 k-points) on 4 vCPUs (AMD EPYC).", "Our DFT code, HSE06 single point with band energies (8 atoms, 105 k-points, bands at 1 k-point): 71 s on 16 vCPUs (AMD EPYC).", "Our DFT code, r²SCAN single point with band energies (8 atoms, 105 k-points, bands at 4 k-points): 8 s on 4 vCPUs (AMD EPYC).", "Our DFT code, r²SCAN DFPT Γ-point phonons, permittivity and Born charges with their ground state (8 atoms, 5×5×5 k-mesh, further k-points of its own for the field's response): 44 s on 16 vCPUs (AMD EPYC).", "pydefect, finite-size charge corrections, 19 runs: 2 to 4 s each on 4 vCPUs, summing to 50 s.", "Its runs, timed or not, include those on the perfect crystal, and the semilocal search for the defect's structures."]}}